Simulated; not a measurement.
{"formula": "C4H10Cl2N10Zn", "space_group": "C2/c", "property": "orbital make-up of the electronic states", "method": {"name": "r²SCAN+rVV10, with Löwdin's projections of the states", "program": "our DFT code", "known_error": "In our tests on 61 crystals, our DFT code and VASP agreed within 0.05 eV on a centre and 1 point on a share nine times in ten, but another choice of orbitals often changes a share by 10 to 60% of itself, and typically moves a centre by 0.1 eV, or by 0.3 for an early metal's d and 0.7 for a metal's p."}, "notes": ["Our DFT code projects the states on free atoms' orbitals, made orthogonal by Löwdin's method, and our own script averages over energy, so counts and shares are approximate.", "A shell's centre is the mean energy of the middle 80% of its filled states, over all its element's atoms, and its marks are the means around their 10% and 90% points. Its count includes its share of the bonds, so a formally empty shell has one too.", "In our tests against measurement (in arXiv:1505.05245 and arXiv:2007.11150), r²SCAN put the d states of Zn and Cd 1.6 to 3.2 eV too high.", "Energies are from the valence-band top, and states are counted down to −12 eV, or −17 for Zn 3d. A shell may have gaps between its marks, so its centre is a mean and needn't be a level. Weight in a distant band can pull a mark far out, and the centre too.", "The shares of the highest filled and the lowest empty state are means over any states that are degenerate with them. Those within 0.3 eV can differ, since a flatter band nearby can outweigh that state.", "The rest of the states lies in shells that aren't named, such as most elements' outer s, or in no orbital, as between the atoms. Most metals' empty p shells aren't projected on, so their neighbours' counts and shares take in part of that weight.", "The remaining notes are on the crystal's structure and ground state.", "In a crystal of molecules, the gap in r²SCAN+rVV10 was typically 35 to 45% narrower than by G₀W₀ in our tests."], "caution": "Some of these results are doubtful; see the notes after them.", "values": {"filled_shells": {"Zn 3d": {"electrons_per_atom": 10.0, "centre_eV": -5.41, "lower_mark_eV": -6.0, "upper_mark_eV": -3.5}, "C 2p": {"electrons_per_atom": 2.2, "centre_eV": -6.25, "lower_mark_eV": -11.0, "upper_mark_eV": -1.5}, "N 2p": {"electrons_per_atom": 3.7, "centre_eV": -5.19, "lower_mark_eV": -10.2, "upper_mark_eV": -0.9}, "H 1s": {"electrons_per_atom": 0.5, "centre_eV": -7.57, "lower_mark_eV": -10.3, "upper_mark_eV": -4.4}, "Cl 3p": {"electrons_per_atom": 5.7, "centre_eV": -1.94, "lower_mark_eV": -3.9, "upper_mark_eV": -1.4}}, "shares_within_0.3_eV_of_the_valence_band_top_percent": {"N 2p": 79, "C 2p": 16, "Cl 3p": 2, "Zn 3d": 1, "H 1s": 1, "the rest": 2}, "shares_within_0.3_eV_of_the_conduction_band_bottom_percent": {"N 2p": 46, "C 2p": 42, "H 1s": 2, "the rest": 10}, "shares_of_the_highest_filled_state_percent": {"N 2p": 84, "C 2p": 11, "Cl 3p": 3, "H 1s": 1, "Zn 3d": 1, "the rest": 1}, "shares_of_the_lowest_empty_state_percent": {"N 2p": 49, "C 2p": 41, "H 1s": 2, "the rest": 8}}, "structure": {"cell": {"a": 13.178, "b": 9.514, "c": 10.856, "beta": 122.89}, "sites": [["Zn", "4e", 0, 0.1032, 0.25], ["C", "8f", 0.0289, 0.3517, 0.965], ["C", "8f", 0.1211, 0.2328, 0.5538], ["N", "8f", 0.0237, 0.2163, 0.4186], ["N", "8f", 0.071, 0.2918, 0.0912], ["N", "8f", 0.0901, 0.3196, 0.6287], ["N", "8f", 0.1644, 0.3703, 0.7713], ["N", "8f", 0.2308, 0.1798, 0.611], ["H", "8f", 0.0785, 0.4164, 0.9337], ["H", "8f", 0.1974, 0.2854, 0.8396], ["H", "8f", 0.2055, 0.313, 0.2783], ["H", "8f", 0.2348, 0.4217, 0.777], ["H", "8f", 0.2415, 0.108, 0.5501], ["Cl", "8f", 0.1683, 0.0328, 0.8475]], "relaxed_in": "r²SCAN+rVV10", "starting_structure": "a measured one from the Crystallography Open Database"}, "ground_state": {"method": "r²SCAN+rVV10", "program": "our DFT code", "energy_above_hull_meV_per_atom": 203, "magnetic_order": "none"}, "notes_on_the_results": {"notes": ["What a shell has below the lowest energy that is counted, as in the 2s bands of N, O and F, is left out, so its count can be short. That limit may run through a band here, so the marks and centres of C 2p, N 2p and H 1s may depend on it."]}, "run_times": {"this_property": ["Our DFT code, r²SCAN+rVV10 single point with density of states (54 atoms, 4×4×4 k-mesh, 8×8×8 k-mesh for the density of states): 75 s on 16 vCPUs (AMD EPYC)."]}}